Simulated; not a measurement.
{"formula": "Ca4PdPt", "space_group": "P4/mmm", "property": "orbital make-up of the electronic states", "method": {"name": "r²SCAN, with Löwdin's projections of the states", "program": "our DFT code", "known_error": "In our tests on 61 crystals, our DFT code and VASP agreed within 0.05 eV on a centre and 1 point on a share nine times in ten, but another choice of orbitals often changes a share by 10 to 60% of itself, and typically moves a centre by 0.1 eV, or by 0.3 for an early metal's d and 0.7 for a metal's p."}, "notes": ["Our DFT code projects the states on free atoms' orbitals, made orthogonal by Löwdin's method, and our own script averages over energy, so counts and shares are approximate.", "A shell's centre is the mean energy of the middle 80% of its filled states, over all its element's atoms, and its marks are the means around their 10% and 90% points. Its count includes its share of the bonds, so a formally empty shell has one too.", "Energies are from the Fermi level, and states are counted down to −12 eV. A shell may have gaps between its marks, so its centre is a mean and needn't be a level. Weight in a distant band can pull a mark far out, and the centre too.", "Densities of states are of both spins, and are converged to about 5%, except beside narrow peaks and in dips. Those at the Fermi level are averaged over about 0.1 eV, so beside a steep edge they take in its tail.", "The empty d shell of Ca is projected on for the shares, and not for the counts.", "The d shell of Ca is wide enough to take in part of the neighbours' states, so its weight at the Fermi level can be too high.", "These states are calculated without spin–orbit coupling, which would split Pt 5d."], "caution": "Some of these results are doubtful; see the notes after them.", "structure": {"cell": {"a": 4.935, "c": 6.986}, "sites": [["Ca", "4i", 0, 0.5, 0.253], ["Pd", "1a", 0, 0, 0], ["Pt", "1d", 0.5, 0.5, 0.5]], "relaxed_in": "r²SCAN", "starting_structure": "a calculated one from the Alexandria database"}, "values": {"filled_shells": {"Pd 4d": {"electrons_per_atom": 9.7, "centre_eV": -3.0, "lower_mark_eV": -3.2, "upper_mark_eV": -2.8}, "Pt 5d": {"electrons_per_atom": 9.6, "centre_eV": -3.11, "lower_mark_eV": -3.3, "upper_mark_eV": -2.9}}, "states_at_the_fermi_level_per_eV_per_atom": 0.28, "mean_states_per_eV_per_atom_in_ranges_from_the_fermi_level": {"−1.5 to 0 eV": 0.44, "−0.3 to 0 eV": 0.21, "0 to 0.3 eV": 0.34, "0 to 1.5 eV": 0.86}, "shares_at_the_fermi_level_percent": {"Ca 3d": 49, "Pt 5d": 2, "Pd 4d": 2, "the rest": 46}, "states_at_the_fermi_level_per_eV_per_atom_of_its_element": {"Ca 3d": 0.21, "Pd 4d": 0.033, "Pt 5d": 0.039}}, "ground_state": {"method": "r²SCAN", "program": "our DFT code", "energy_above_hull_meV_per_atom": 46, "magnetic_order": "none"}, "notes_on_the_results": {"notes": ["Within 1.5 eV of the Fermi level the density of states, per eV and atom and averaged over about 0.1 eV, is highest (1.37) at +1.30 eV. It stays above half of that from +0.63 to +1.48 eV. Within 1.5 eV of the Fermi level it is lowest (0.099) at the lower end of that range.", "The rest of the states lies in shells that aren't named, such as most elements' outer s, or in no orbital, as between the atoms. At the Fermi level it is so large that the named shells are a poor description. Most metals' empty p shells aren't projected on, so their neighbours' counts and shares take in part of that weight."]}, "run_times": {"this_property": ["Our DFT code, r²SCAN single point with density of states, 2 runs (6 atoms, 245 k-points, 1,690-point k-mesh for the density of states): 22 to 26 s each on 4 vCPUs (AMD EPYC).", "Of these, the runs added for the analysis of the shells (methods run: r²SCAN) used 88 vCPU-seconds.", "Of these, the runs added for the analysis of the Fermi level (methods run: r²SCAN) used 1.7 vCPU-minutes.", "A calculation may also rest on runs that weren't added for it."]}}